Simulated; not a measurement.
{"material": "amorphous Ti₀.₆Ba₀.₄O₁.₆ on GaN", "family": "amorphous insulators on GaN and silicon carbide", "design": {"channel": "GaN", "host": "Ti", "guest": "Ba", "share": 0.4, "nitrogen": 0}, "what": "one periodic stack of amorphous Ti₀.₆Ba₀.₄O₁.₆ and GaN(0001), with two interfaces", "formula": "Ba16Ga120Ti24H18N120O73", "method": "Quenched from the melt with the learned potential PET-MAD, and partly relaxed in r²SCAN with the channel's inner planes held. The barriers use this stack's line-up, HSE06 edges for the channel, and dielectric-dependent PBE0 edges for the vibrating glass. The channel is two mirrored halves, whose backs are capped with hydrogen and face each other across a gap.", "check_against_measurements": {"summary": "Barriers for holes were compared with 18 photoemission values from three groups, mostly of simple oxides on GaN. A change of insulator within one group's values was 0.63 eV off, against 1.03 eV for predicting no change, but among the metal oxides alone it was hardly better than predicting no change. Barriers for electrons failed the same check (1.6 eV off, no better than no change), and oxynitrides, the interface's own dipole and the other properties are unchecked.", "properties": {"barrier for holes": {"bar": "missed, with an error in a change of 0.63 eV, where 0.5 was allowed and predicting no change gives 1.03", "least_change_taken_as_resolved": "0.65 eV"}}, "failed": {"barrier for electrons": "an error in a change of 1.63 eV, against a bar of 0.50 and 1.60 for predicting no change"}}, "known_limit": "Against 12 measured cases on GaN and SiC, ten of this method's conduction edges were within about 0.8 eV, as often high as low. MgO's was about 3 eV too low, and that of an oxide of Al and Ti 1.5 eV too high. So a change in the barrier for electrons between insulators was no better than predicting none.", "caveats": ["By our own rule, a cell is partly crystallised if its cations' strongest Bragg peak is over half a perfect crystal's. Glassy ones have 0.15 to 0.4 of it, and some lie between.", "The hybrid's gaps of these glasses can miss those of real films by about 2 eV either way. Silica's is 9.9 eV against a measured 8.9 (Afanas'ev and Stesmans, 2000), and MgO's barriers on GaN are 2.3 eV for holes and 0.1 for electrons, against a measured 1.2 and 2.8 (Supardan and colleagues, 2019)."], "against_photoemission": "This very pair wasn't compared. In the check's TiO₂ on GaN, the insulator's conduction edge over the channel's valence edge is 0.53 eV above one group's measured value, and the barrier for holes is 0.34 eV above one group's measured value. This design may miss by another amount.", "quench_ps": 13.8, "partly_crystallised": false, "strongest_bragg_peak_of_the_cations": 0.27, "barriers_ev": {"electrons": 1.624, "holes": 0.936}, "r2scan_gap_at_one_k_point_ev": 1.667, "largest_force_left_ev_angstrom": 0.128, "structure_from_learned_potential": {"lattice_angstrom": [[9.567, 5.524, 0.0], [-9.567, 5.524, 0.0], [0.0, 0.0, 48.775]], "sites_fractional": [["Ga", 0.9934, 0.4927, 0.5791], ["Ga", 0.1698, 0.8316, 0.5774], ["Ga", 0.0037, 0.9958, 0.5753], ["Ga", 0.1665, 0.3314, 0.5747], ["Ga", 0.3251, 0.6575, 0.5764], ["Ga", 0.3337, 0.1639, 0.5771], ["Ga", 0.5006, 0.5013, 0.5763], ["Ga", 0.6687, 0.8335, 0.5654], ["Ga", 0.5025, 0.005, 0.5756], ["Ga", 0.6677, 0.338, 0.5751], ["Ga", 0.8386, 0.6685, 0.5736], ["Ga", 0.8352, 0.1662, 0.5756], ["N", 0.1611, 0.6621, 0.5634], ["N", 0.334, 0.998, 0.5622], ["N", 0.1684, 0.1637, 0.5623], ["N", 0.3345, 0.4967, 0.5621], ["N", 0.4989, 0.8329, 0.563], ["N", 0.4977, 0.333, 0.5628], ["N", 0.6674, 0.6652, 0.561], ["N", 0.8373, 0.0002, 0.5612], ["N", 0.6701, 0.17, 0.5629], ["N", 0.8344, 0.5004, 0.5616], ["N", 0.0057, 0.8333, 0.5621], ["N", 0.9997, 0.3316, 0.5622], ["Ga", 0.1645, 0.6656, 0.5232], ["Ga", 0.3325, 0.9997, 0.5225], ["Ga", 0.1679, 0.1668, 0.5224], ["Ga", 0.3335, 0.4994, 0.5222], ["Ga", 0.4964, 0.8331, 0.5215], ["Ga", 0.4991, 0.3327, 0.5226], ["Ga", 0.6664, 0.6633, 0.5207], ["Ga", 0.837, 0.0032, 0.5208], ["Ga", 0.6673, 0.1675, 0.5224], ["Ga", 0.8344, 0.4994, 0.5221], ["Ga", 0.0018, 0.8337, 0.5221], ["Ga", 0.0004, 0.3344, 0.5225], ["N", 0.0, 0.5, 0.5089], ["N", 0.1667, 0.8333, 0.5089], ["N", 0.0, 0.0, 0.5089], ["N", 0.1667, 0.3333, 0.5089], ["N", 0.3333, 0.6667, 0.5089], ["N", 0.3333, 0.1667, 0.5089], ["N", 0.5, 0.5, 0.5089], ["N", 0.6667, 0.8333, 0.5089], ["N", 0.5, 0.0, 0.5089], ["N", 0.6667, 0.3333, 0.5089], ["N", 0.8333, 0.6667, 0.5089], ["N", 0.8333, 0.1667, 0.5089], ["Ga", 0.0, 0.5, 0.4688], ["Ga", 0.1667, 0.8333, 0.4688], ["Ga", 0.0, 0.0, 0.4688], ["Ga", 0.1667, 0.3333, 0.4688], ["Ga", 0.3333, 0.6667, 0.4688], ["Ga", 0.3333, 0.1667, 0.4688], ["Ga", 0.5, 0.5, 0.4688], ["Ga", 0.6667, 0.8333, 0.4688], ["Ga", 0.5, 0.0, 0.4688], ["Ga", 0.6667, 0.3333, 0.4688], ["Ga", 0.8333, 0.6667, 0.4688], ["Ga", 0.8333, 0.1667, 0.4688], ["N", 0.1667, 0.6667, 0.4556], ["N", 0.3333, 1.0, 0.4556], ["N", 0.1667, 0.1667, 0.4556], ["N", 0.3333, 0.5, 0.4556], ["N", 0.5, 0.8333, 0.4556], ["N", 0.5, 0.3333, 0.4556], ["N", 0.6667, 0.6667, 0.4556], ["N", 0.8333, 1.0, 0.4556], ["N", 0.6667, 0.1667, 0.4556], ["N", 0.8333, 0.5, 0.4556], ["N", 0.0, 0.8333, 0.4556], ["N", 1.0, 0.3333, 0.4556], ["Ga", 0.1667, 0.6667, 0.4155], ["Ga", 0.3333, 1.0, 0.4155], ["Ga", 0.1667, 0.1667, 0.4155], ["Ga", 0.3333, 0.5, 0.4155], ["Ga", 0.5, 0.8333, 0.4155], ["Ga", 0.5, 0.3333, 0.4155], ["Ga", 0.6667, 0.6667, 0.4155], ["Ga", 0.8333, 1.0, 0.4155], ["Ga", 0.6667, 0.1667, 0.4155], ["Ga", 0.8333, 0.5, 0.4155], ["Ga", 0.0, 0.8333, 0.4155], ["Ga", 1.0, 0.3333, 0.4155], ["N", 0.0, 0.5, 0.4024], ["N", 0.1667, 0.8333, 0.4024], ["N", 0.0, 0.0, 0.4024], ["N", 0.1667, 0.3333, 0.4024], ["N", 0.3333, 0.6667, 0.4024], ["N", 0.3333, 0.1667, 0.4024], ["N", 0.5, 0.5, 0.4024], ["N", 0.6667, 0.8333, 0.4024], ["N", 0.5, 0.0, 0.4024], ["N", 0.6667, 0.3333, 0.4024], ["N", 0.8333, 0.6667, 0.4024], ["N", 0.8333, 0.1667, 0.4024], ["Ga", 0.0, 0.5, 0.3623], ["Ga", 0.1667, 0.8333, 0.3623], ["Ga", 0.0, 0.0, 0.3623], ["Ga", 0.1667, 0.3333, 0.3623], ["Ga", 0.3333, 0.6667, 0.3623], ["Ga", 0.3333, 0.1667, 0.3623], ["Ga", 0.5, 0.5, 0.3623], ["Ga", 0.6667, 0.8333, 0.3623], ["Ga", 0.5, 0.0, 0.3623], ["Ga", 0.6667, 0.3333, 0.3623], ["Ga", 0.8333, 0.6667, 0.3623], ["Ga", 0.8333, 0.1667, 0.3623], ["N", 0.1667, 0.6667, 0.3491], ["N", 0.3333, 1.0, 0.3491], ["N", 0.1667, 0.1667, 0.3491], ["N", 0.3333, 0.5, 0.3491], ["N", 0.5, 0.8333, 0.3491], ["N", 0.5, 0.3333, 0.3491], ["N", 0.6667, 0.6667, 0.3491], ["N", 0.8333, 1.0, 0.3491], ["N", 0.6667, 0.1667, 0.3491], ["N", 0.8333, 0.5, 0.3491], ["N", 0.0, 0.8333, 0.3491], ["N", 1.0, 0.3333, 0.3491], ["H", 0.3333, 1.0, 0.3282], ["H", 0.1667, 0.1667, 0.3282], ["H", 0.3333, 0.5, 0.3282], ["H", 0.5, 0.8333, 0.3282], ["H", 0.6667, 0.6667, 0.3282], ["H", 0.6667, 0.1667, 0.3282], ["H", 0.8333, 0.5, 0.3282], ["H", 0.0, 0.8333, 0.3282], ["H", 1.0, 0.3333, 0.3282], ["Ga", 0.0038, 0.4822, 0.9991], ["Ga", 0.1537, 0.83, 0.999], ["Ga", 0.9991, 0.0046, 0.9987], ["Ga", 0.1578, 0.3487, 0.9996], ["Ga", 0.3298, 0.6725, 0.0007], ["Ga", 0.3457, 0.1676, 0.0011], ["Ga", 0.4943, 0.5026, 0.0014], ["Ga", 0.6662, 0.8367, 0.999], ["Ga", 0.4937, 0.0136, 0.0038], ["Ga", 0.6493, 0.316, 0.0007], ["Ga", 0.8283, 0.6643, 0.9985], ["Ga", 0.825, 0.163, 0.0], ["N", 0.1579, 0.6643, 0.012], ["N", 0.3174, 0.9909, 0.0147], ["N", 0.1731, 0.1769, 0.009], ["N", 0.3291, 0.5054, 0.0138], ["N", 0.499, 0.8425, 0.0125], ["N", 0.4991, 0.3416, 0.0145], ["N", 0.6639, 0.6677, 0.0128], ["N", 0.8315, 0.9991, 0.0126], ["N", 0.6649, 0.1654, 0.0161], ["N", 0.8295, 0.4904, 0.0087], ["N", 0.9923, 0.8338, 0.0131], ["N", 0.9879, 0.3194, 0.0166], ["Ga", 0.1654, 0.6667, 0.0527], ["Ga", 0.3305, 0.9981, 0.0543], ["Ga", 0.1672, 0.1684, 0.0519], ["Ga", 0.3326, 0.5003, 0.0535], ["Ga", 0.5007, 0.8344, 0.053], ["Ga", 0.5003, 0.3348, 0.0541], ["Ga", 0.6671, 0.6674, 0.0529], ["Ga", 0.8332, 0.0001, 0.0527], ["Ga", 0.668, 0.167, 0.0548], ["Ga", 0.8333, 0.4987, 0.0517], ["Ga", 0.9991, 0.8337, 0.0528], ["Ga", 0.9985, 0.3317, 0.0547], ["N", 0.0, 0.5, 0.0664], ["N", 0.1667, 0.8333, 0.0664], ["N", 0.0, 0.0, 0.0664], ["N", 0.1667, 0.3333, 0.0664], ["N", 0.3333, 0.6667, 0.0664], ["N", 0.3333, 0.1667, 0.0664], ["N", 0.5, 0.5, 0.0664], ["N", 0.6667, 0.8333, 0.0664], ["N", 0.5, 0.0, 0.0664], ["N", 0.6667, 0.3333, 0.0664], ["N", 0.8333, 0.6667, 0.0664], ["N", 0.8333, 0.1667, 0.0664], ["Ga", 0.0, 0.5, 0.1065], ["Ga", 0.1667, 0.8333, 0.1065], ["Ga", 0.0, 0.0, 0.1065], ["Ga", 0.1667, 0.3333, 0.1065], ["Ga", 0.3333, 0.6667, 0.1065], ["Ga", 0.3333, 0.1667, 0.1065], ["Ga", 0.5, 0.5, 0.1065], ["Ga", 0.6667, 0.8333, 0.1065], ["Ga", 0.5, 0.0, 0.1065], ["Ga", 0.6667, 0.3333, 0.1065], ["Ga", 0.8333, 0.6667, 0.1065], ["Ga", 0.8333, 0.1667, 0.1065], ["N", 0.1667, 0.6667, 0.1196], ["N", 0.3333, 1.0, 0.1196], ["N", 0.1667, 0.1667, 0.1196], ["N", 0.3333, 0.5, 0.1196], ["N", 0.5, 0.8333, 0.1196], ["N", 0.5, 0.3333, 0.1196], ["N", 0.6667, 0.6667, 0.1196], ["N", 0.8333, 1.0, 0.1196], ["N", 0.6667, 0.1667, 0.1196], ["N", 0.8333, 0.5, 0.1196], ["N", 0.0, 0.8333, 0.1196], ["N", 1.0, 0.3333, 0.1196], ["Ga", 0.1667, 0.6667, 0.1597], ["Ga", 0.3333, 1.0, 0.1597], ["Ga", 0.1667, 0.1667, 0.1597], ["Ga", 0.3333, 0.5, 0.1597], ["Ga", 0.5, 0.8333, 0.1597], ["Ga", 0.5, 0.3333, 0.1597], ["Ga", 0.6667, 0.6667, 0.1597], ["Ga", 0.8333, 1.0, 0.1597], ["Ga", 0.6667, 0.1667, 0.1597], ["Ga", 0.8333, 0.5, 0.1597], ["Ga", 0.0, 0.8333, 0.1597], ["Ga", 1.0, 0.3333, 0.1597], ["N", 0.0, 0.5, 0.1729], ["N", 0.1667, 0.8333, 0.1729], ["N", 0.0, 0.0, 0.1729], ["N", 0.1667, 0.3333, 0.1729], ["N", 0.3333, 0.6667, 0.1729], ["N", 0.3333, 0.1667, 0.1729], ["N", 0.5, 0.5, 0.1729], ["N", 0.6667, 0.8333, 0.1729], ["N", 0.5, 0.0, 0.1729], ["N", 0.6667, 0.3333, 0.1729], ["N", 0.8333, 0.6667, 0.1729], ["N", 0.8333, 0.1667, 0.1729], ["Ga", 0.0, 0.5, 0.213], ["Ga", 0.1667, 0.8333, 0.213], ["Ga", 0.0, 0.0, 0.213], ["Ga", 0.1667, 0.3333, 0.213], ["Ga", 0.3333, 0.6667, 0.213], ["Ga", 0.3333, 0.1667, 0.213], ["Ga", 0.5, 0.5, 0.213], ["Ga", 0.6667, 0.8333, 0.213], ["Ga", 0.5, 0.0, 0.213], ["Ga", 0.6667, 0.3333, 0.213], ["Ga", 0.8333, 0.6667, 0.213], ["Ga", 0.8333, 0.1667, 0.213], ["N", 0.1667, 0.6667, 0.2261], ["N", 0.3333, 1.0, 0.2261], ["N", 0.1667, 0.1667, 0.2261], ["N", 0.3333, 0.5, 0.2261], ["N", 0.5, 0.8333, 0.2261], ["N", 0.5, 0.3333, 0.2261], ["N", 0.6667, 0.6667, 0.2261], ["N", 0.8333, 1.0, 0.2261], ["N", 0.6667, 0.1667, 0.2261], ["N", 0.8333, 0.5, 0.2261], ["N", 0.0, 0.8333, 0.2261], ["N", 1.0, 0.3333, 0.2261], ["H", 0.3333, 1.0, 0.247], ["H", 0.1667, 0.1667, 0.247], ["H", 0.3333, 0.5, 0.247], ["H", 0.5, 0.8333, 0.247], ["H", 0.6667, 0.6667, 0.247], ["H", 0.6667, 0.1667, 0.247], ["H", 0.8333, 0.5, 0.247], ["H", 0.0, 0.8333, 0.247], ["H", 1.0, 0.3333, 0.247], ["O", 0.8431, 0.6905, 0.9612], ["Ti", 0.7408, 0.9446, 0.6999], ["Ti", 0.2274, 0.1662, 0.7778], ["O", 0.0983, 0.4324, 0.9707], ["Ti", 0.2702, 0.4704, 0.7788], ["O", 0.9601, 0.4578, 0.6152], ["Ba", 0.9763, 0.2155, 0.9301], ["O", 0.6602, 0.1547, 0.7552], ["O", 0.5368, 0.5316, 0.6143], ["O", 0.3912, 0.8797, 0.76], ["O", 0.9604, 0.8374, 0.9092], ["O", 0.3394, 0.0576, 0.6682], ["O", 0.857, 0.99, 0.7943], ["Ba", 0.0826, 0.214, 0.717], ["Ti", 0.0422, 0.4478, 0.8685], ["O", 0.4408, 0.7445, 0.8674], ["O", 0.3403, 0.1451, 0.6146], ["O", 0.3382, 0.588, 0.8072], ["Ba", 0.6986, 0.7909, 0.8841], ["O", 0.3332, 0.5932, 0.7497], ["O", 0.1323, 0.276, 0.7785], ["Ti", 0.4445, 0.2022, 0.6956], ["O", 0.7384, 0.5429, 0.8726], ["Ba", 0.5803, 0.0812, 0.9329], ["O", 0.4334, 0.0456, 0.717], ["O", 0.1136, 0.0397, 0.7565], ["O", 0.5078, 0.5223, 0.7247], ["O", 0.2081, 0.7808, 0.8163], ["O", 0.5658, 0.3314, 0.6707], ["Ti", 0.4899, 0.6646, 0.9489], ["O", 0.5812, 0.7938, 0.7825], ["O", 0.3485, 0.9821, 0.856], ["Ba", 0.828, 0.7946, 0.7538], ["O", 0.741, 0.8858, 0.667], ["O", 0.1485, 0.7854, 0.6909], ["O", 0.4531, 0.6089, 0.6707], ["O", 0.4052, 0.198, 0.7604], ["Ti", 0.7068, 0.8795, 0.8119], ["O", 0.1013, 0.5048, 0.7862], ["Ba", 0.5628, 0.4895, 0.8216], ["O", 0.4724, 0.6239, 0.913], ["O", 0.9978, 0.9929, 0.6133], ["Ba", 0.3372, 0.3512, 0.65], ["O", 0.9936, 0.5166, 0.8381], ["O", 0.4254, 0.46, 0.8686], ["O", 0.9495, 0.2587, 0.8607], ["O", 0.2276, 0.0738, 0.8105], ["O", 0.6682, 0.5123, 0.7713], ["O", 0.0349, 0.1583, 0.6618], ["Ti", 0.7336, 0.489, 0.696], ["O", 0.6683, 0.3715, 0.6125], ["Ti", 0.6943, 0.5318, 0.6279], ["Ti", 0.7622, 0.1338, 0.8646], ["Ti", 0.9821, 0.8467, 0.9452], ["O", 0.8402, 0.4042, 0.6938], ["Ti", 0.32, 0.9794, 0.8187], ["O", 0.1618, 0.6886, 0.8783], ["O", 0.6302, 0.3285, 0.9162], ["O", 0.7953, 0.1703, 0.964], ["O", 0.8344, 0.1301, 0.6129], ["O", 0.4723, 0.5014, 0.9635], ["O", 0.5087, 0.0205, 0.6135], ["O", 0.6831, 0.2447, 0.8646], ["Ba", 0.7487, 0.2503, 0.6462], ["O", 0.3834, 0.8621, 0.6568], ["O", 0.4718, 0.0632, 0.7986], ["O", 0.7513, 0.0555, 0.8973], ["Ti", 0.0002, 0.1472, 0.6267], ["Ba", 0.9685, 0.858, 0.6642], ["Ti", 0.3486, 0.996, 0.6314], ["Ba", 0.1539, 0.5979, 0.6476], ["Ti", 0.339, 0.833, 0.8762], ["O", 0.8312, 0.6795, 0.611], ["O", 0.3924, 0.3991, 0.7784], ["Ba", 0.9835, 0.7444, 0.8549], ["O", 0.1377, 0.8427, 0.9612], ["O", 0.1814, 0.4526, 0.8988], ["Ba", 0.883, 0.24, 0.7913], ["O", 0.324, 0.2516, 0.7032], ["O", 0.764, 0.5893, 0.6628], ["Ti", 0.3331, 0.8864, 0.6908], ["O", 0.3221, 0.6365, 0.6125], ["O", 0.3719, 0.8736, 0.9109], ["O", 0.354, 0.6916, 0.9631], ["O", 0.9965, 0.0082, 0.9604], ["Ti", 0.7609, 0.2579, 0.7225], ["O", 0.646, 0.817, 0.9609], ["O", 0.3699, 0.7574, 0.7098], ["Ti", 0.4757, 0.7811, 0.7522], ["Ti", 0.1742, 0.5993, 0.8173], ["Ti", 0.5279, 0.4122, 0.7497], ["Ba", 0.4341, 0.3658, 0.9161], ["Ti", 0.745, 0.3996, 0.8876], ["O", 0.8965, 0.9575, 0.7123], ["Ti", 0.3936, 0.5923, 0.7041], ["O", 0.15, 0.3026, 0.6122], ["O", 0.4926, 0.1646, 0.9771], ["O", 0.2064, 0.5027, 0.8481], ["Ti", 0.3394, 0.5523, 0.8764], ["O", 0.6171, 0.8237, 0.7269], ["O", 0.7476, 0.1203, 0.6997], ["Ba", 0.143, 0.6424, 0.9312], ["O", 0.2119, 0.4712, 0.6991], ["O", 0.615, 0.3316, 0.7229], ["O", 0.9201, 0.3243, 0.7399], ["O", 0.8407, 0.6268, 0.7178], ["Ba", 0.5548, 0.7997, 0.6318], ["O", 0.1922, 0.8501, 0.6158], ["O", 0.697, 0.9982, 0.8387], ["Ba", 0.0869, 0.5947, 0.7287], ["O", 0.9246, 0.4435, 0.8982], ["O", 0.7365, 0.7556, 0.8314], ["Ti", 0.474, 0.0741, 0.7577]]}, "structure_after_r2scan": {"lattice_angstrom": [[9.567, 5.524, 0.0], [-9.567, 5.524, 0.0], [0.0, 0.0, 48.775]], "sites_fractional": [["Ga", 0.9955, 0.4927, 0.5789], ["Ga", 0.1718, 0.8319, 0.5773], ["Ga", 0.0052, 0.9956, 0.5751], ["Ga", 0.1683, 0.331, 0.5748], ["Ga", 0.327, 0.6575, 0.5764], ["Ga", 0.3354, 0.1634, 0.5769], ["Ga", 0.5017, 0.5, 0.5763], ["Ga", 0.6701, 0.8335, 0.5657], ["Ga", 0.5047, 0.0051, 0.5751], ["Ga", 0.6696, 0.3382, 0.5752], ["Ga", 0.8393, 0.6678, 0.5737], ["Ga", 0.8377, 0.1664, 0.5756], ["N", 0.1632, 0.6624, 0.5633], ["N", 0.3358, 0.9981, 0.562], ["N", 0.1699, 0.1634, 0.5621], ["N", 0.336, 0.4964, 0.562], ["N", 0.5002, 0.8329, 0.5627], ["N", 0.4996, 0.3326, 0.5627], ["N", 0.6683, 0.6649, 0.5611], ["N", 0.8389, 0.0, 0.5611], ["N", 0.6727, 0.1707, 0.5627], ["N", 0.836, 0.5006, 0.5615], ["N", 0.0067, 0.8326, 0.5621], ["N", 0.0019, 0.3314, 0.5621], ["Ga", 0.1647, 0.6657, 0.5233], ["Ga", 0.3326, 0.9997, 0.5225], ["Ga", 0.1681, 0.1669, 0.5225], ["Ga", 0.3336, 0.4992, 0.5223], ["Ga", 0.4966, 0.8331, 0.5217], ["Ga", 0.4993, 0.3326, 0.5227], ["Ga", 0.6665, 0.6633, 0.5209], ["Ga", 0.8371, 0.0032, 0.521], ["Ga", 0.6678, 0.1679, 0.5225], ["Ga", 0.8346, 0.4995, 0.5223], ["Ga", 0.002, 0.8336, 0.5222], ["Ga", 0.0007, 0.3344, 0.5226], ["N", 0.0, 0.5, 0.5089], ["N", 0.1667, 0.8333, 0.5089], ["N", 0.0, 0.0, 0.5089], ["N", 0.1667, 0.3333, 0.5089], ["N", 0.3333, 0.6667, 0.5089], ["N", 0.3333, 0.1667, 0.5089], ["N", 0.5, 0.5, 0.5089], ["N", 0.6667, 0.8333, 0.5089], ["N", 0.5, 0.0, 0.5089], ["N", 0.6667, 0.3333, 0.5089], ["N", 0.8333, 0.6667, 0.5089], ["N", 0.8333, 0.1667, 0.5089], ["Ga", 0.0, 0.5, 0.4688], ["Ga", 0.1667, 0.8333, 0.4688], ["Ga", 0.0, 0.0, 0.4688], ["Ga", 0.1667, 0.3333, 0.4688], ["Ga", 0.3333, 0.6667, 0.4688], ["Ga", 0.3333, 0.1667, 0.4688], ["Ga", 0.5, 0.5, 0.4688], ["Ga", 0.6667, 0.8333, 0.4688], ["Ga", 0.5, 0.0, 0.4688], ["Ga", 0.6667, 0.3333, 0.4688], ["Ga", 0.8333, 0.6667, 0.4688], ["Ga", 0.8333, 0.1667, 0.4688], ["N", 0.1667, 0.6667, 0.4556], ["N", 0.3333, 1.0, 0.4556], ["N", 0.1667, 0.1667, 0.4556], ["N", 0.3333, 0.5, 0.4556], ["N", 0.5, 0.8333, 0.4556], ["N", 0.5, 0.3333, 0.4556], ["N", 0.6667, 0.6667, 0.4556], ["N", 0.8333, 1.0, 0.4556], ["N", 0.6667, 0.1667, 0.4556], ["N", 0.8333, 0.5, 0.4556], ["N", 0.0, 0.8333, 0.4556], ["N", 1.0, 0.3333, 0.4556], ["Ga", 0.1667, 0.6667, 0.4155], ["Ga", 0.3333, 1.0, 0.4155], ["Ga", 0.1667, 0.1667, 0.4155], ["Ga", 0.3333, 0.5, 0.4155], ["Ga", 0.5, 0.8333, 0.4155], ["Ga", 0.5, 0.3333, 0.4155], ["Ga", 0.6667, 0.6667, 0.4155], ["Ga", 0.8333, 1.0, 0.4155], ["Ga", 0.6667, 0.1667, 0.4155], ["Ga", 0.8333, 0.5, 0.4155], ["Ga", 0.0, 0.8333, 0.4155], ["Ga", 1.0, 0.3333, 0.4155], ["N", 0.0, 0.5, 0.4024], ["N", 0.1667, 0.8333, 0.4024], ["N", 0.0, 0.0, 0.4024], ["N", 0.1667, 0.3333, 0.4024], ["N", 0.3333, 0.6667, 0.4024], ["N", 0.3333, 0.1667, 0.4024], ["N", 0.5, 0.5, 0.4024], ["N", 0.6667, 0.8333, 0.4024], ["N", 0.5, 0.0, 0.4024], ["N", 0.6667, 0.3333, 0.4024], ["N", 0.8333, 0.6667, 0.4024], ["N", 0.8333, 0.1667, 0.4024], ["Ga", 0.0, 0.5, 0.3623], ["Ga", 0.1667, 0.8333, 0.3623], ["Ga", 0.0, 0.0, 0.3623], ["Ga", 0.1667, 0.3333, 0.3623], ["Ga", 0.3333, 0.6667, 0.3623], ["Ga", 0.3333, 0.1667, 0.3623], ["Ga", 0.5, 0.5, 0.3623], ["Ga", 0.6667, 0.8333, 0.3623], ["Ga", 0.5, 0.0, 0.3623], ["Ga", 0.6667, 0.3333, 0.3623], ["Ga", 0.8333, 0.6667, 0.3623], ["Ga", 0.8333, 0.1667, 0.3623], ["N", 0.1667, 0.6667, 0.3491], ["N", 0.3333, 1.0, 0.3491], ["N", 0.1667, 0.1667, 0.3491], ["N", 0.3333, 0.5, 0.3491], ["N", 0.5, 0.8333, 0.3491], ["N", 0.5, 0.3333, 0.3491], ["N", 0.6667, 0.6667, 0.3491], ["N", 0.8333, 1.0, 0.3491], ["N", 0.6667, 0.1667, 0.3491], ["N", 0.8333, 0.5, 0.3491], ["N", 0.0, 0.8333, 0.3491], ["N", 1.0, 0.3333, 0.3491], ["H", 0.3333, 1.0, 0.3282], ["H", 0.1667, 0.1667, 0.3282], ["H", 0.3333, 0.5, 0.3282], ["H", 0.5, 0.8333, 0.3282], ["H", 0.6667, 0.6667, 0.3282], ["H", 0.6667, 0.1667, 0.3282], ["H", 0.8333, 0.5, 0.3282], ["H", 0.0, 0.8333, 0.3282], ["H", 1.0, 0.3333, 0.3282], ["Ga", 0.0057, 0.484, 0.9987], ["Ga", 0.1573, 0.8323, 0.9993], ["Ga", 0.0019, 0.0072, 0.9986], ["Ga", 0.1598, 0.3505, 0.9996], ["Ga", 0.3324, 0.6733, 0.0005], ["Ga", 0.3482, 0.1693, 0.0006], ["Ga", 0.4962, 0.5028, 0.0017], ["Ga", 0.6689, 0.8381, 0.9991], ["Ga", 0.496, 0.014, 0.0031], ["Ga", 0.6507, 0.3174, 0.9999], ["Ga", 0.8305, 0.6664, 0.9981], ["Ga", 0.8273, 0.1656, 0.9995], ["N", 0.1605, 0.6657, 0.0119], ["N", 0.3215, 0.9939, 0.0145], ["N", 0.1756, 0.1788, 0.0092], ["N", 0.3311, 0.5066, 0.0139], ["N", 0.5015, 0.8436, 0.0124], ["N", 0.501, 0.3415, 0.0147], ["N", 0.6662, 0.6688, 0.0129], ["N", 0.8341, 0.0015, 0.0125], ["N", 0.6662, 0.1668, 0.0156], ["N", 0.8313, 0.4922, 0.0084], ["N", 0.9949, 0.8359, 0.013], ["N", 0.9899, 0.3217, 0.0164], ["Ga", 0.1656, 0.6667, 0.0526], ["Ga", 0.3311, 0.9985, 0.0541], ["Ga", 0.1678, 0.1689, 0.0518], ["Ga", 0.3326, 0.5004, 0.0535], ["Ga", 0.5009, 0.8348, 0.0529], ["Ga", 0.5006, 0.3348, 0.0541], ["Ga", 0.6675, 0.6675, 0.0528], ["Ga", 0.8336, 0.0006, 0.0526], ["Ga", 0.668, 0.1672, 0.0544], ["Ga", 0.8334, 0.4988, 0.0515], ["Ga", 0.9992, 0.8339, 0.0527], ["Ga", 0.9984, 0.3317, 0.0546], ["N", 0.0, 0.5, 0.0664], ["N", 0.1667, 0.8333, 0.0664], ["N", 0.0, 0.0, 0.0664], ["N", 0.1667, 0.3333, 0.0664], ["N", 0.3333, 0.6667, 0.0664], ["N", 0.3333, 0.1667, 0.0664], ["N", 0.5, 0.5, 0.0664], ["N", 0.6667, 0.8333, 0.0664], ["N", 0.5, 0.0, 0.0664], ["N", 0.6667, 0.3333, 0.0664], ["N", 0.8333, 0.6667, 0.0664], ["N", 0.8333, 0.1667, 0.0664], ["Ga", 0.0, 0.5, 0.1065], ["Ga", 0.1667, 0.8333, 0.1065], ["Ga", 0.0, 0.0, 0.1065], ["Ga", 0.1667, 0.3333, 0.1065], ["Ga", 0.3333, 0.6667, 0.1065], ["Ga", 0.3333, 0.1667, 0.1065], ["Ga", 0.5, 0.5, 0.1065], ["Ga", 0.6667, 0.8333, 0.1065], ["Ga", 0.5, 0.0, 0.1065], ["Ga", 0.6667, 0.3333, 0.1065], ["Ga", 0.8333, 0.6667, 0.1065], ["Ga", 0.8333, 0.1667, 0.1065], ["N", 0.1667, 0.6667, 0.1196], ["N", 0.3333, 1.0, 0.1196], ["N", 0.1667, 0.1667, 0.1196], ["N", 0.3333, 0.5, 0.1196], ["N", 0.5, 0.8333, 0.1196], ["N", 0.5, 0.3333, 0.1196], ["N", 0.6667, 0.6667, 0.1196], ["N", 0.8333, 1.0, 0.1196], ["N", 0.6667, 0.1667, 0.1196], ["N", 0.8333, 0.5, 0.1196], ["N", 0.0, 0.8333, 0.1196], ["N", 1.0, 0.3333, 0.1196], ["Ga", 0.1667, 0.6667, 0.1597], ["Ga", 0.3333, 1.0, 0.1597], ["Ga", 0.1667, 0.1667, 0.1597], ["Ga", 0.3333, 0.5, 0.1597], ["Ga", 0.5, 0.8333, 0.1597], ["Ga", 0.5, 0.3333, 0.1597], ["Ga", 0.6667, 0.6667, 0.1597], ["Ga", 0.8333, 1.0, 0.1597], ["Ga", 0.6667, 0.1667, 0.1597], ["Ga", 0.8333, 0.5, 0.1597], ["Ga", 0.0, 0.8333, 0.1597], ["Ga", 1.0, 0.3333, 0.1597], ["N", 0.0, 0.5, 0.1729], ["N", 0.1667, 0.8333, 0.1729], ["N", 0.0, 0.0, 0.1729], ["N", 0.1667, 0.3333, 0.1729], ["N", 0.3333, 0.6667, 0.1729], ["N", 0.3333, 0.1667, 0.1729], ["N", 0.5, 0.5, 0.1729], ["N", 0.6667, 0.8333, 0.1729], ["N", 0.5, 0.0, 0.1729], ["N", 0.6667, 0.3333, 0.1729], ["N", 0.8333, 0.6667, 0.1729], ["N", 0.8333, 0.1667, 0.1729], ["Ga", 0.0, 0.5, 0.213], ["Ga", 0.1667, 0.8333, 0.213], ["Ga", 0.0, 0.0, 0.213], ["Ga", 0.1667, 0.3333, 0.213], ["Ga", 0.3333, 0.6667, 0.213], ["Ga", 0.3333, 0.1667, 0.213], ["Ga", 0.5, 0.5, 0.213], ["Ga", 0.6667, 0.8333, 0.213], ["Ga", 0.5, 0.0, 0.213], ["Ga", 0.6667, 0.3333, 0.213], ["Ga", 0.8333, 0.6667, 0.213], ["Ga", 0.8333, 0.1667, 0.213], ["N", 0.1667, 0.6667, 0.2261], ["N", 0.3333, 1.0, 0.2261], ["N", 0.1667, 0.1667, 0.2261], ["N", 0.3333, 0.5, 0.2261], ["N", 0.5, 0.8333, 0.2261], ["N", 0.5, 0.3333, 0.2261], ["N", 0.6667, 0.6667, 0.2261], ["N", 0.8333, 1.0, 0.2261], ["N", 0.6667, 0.1667, 0.2261], ["N", 0.8333, 0.5, 0.2261], ["N", 0.0, 0.8333, 0.2261], ["N", 1.0, 0.3333, 0.2261], ["H", 0.3333, 1.0, 0.247], ["H", 0.1667, 0.1667, 0.247], ["H", 0.3333, 0.5, 0.247], ["H", 0.5, 0.8333, 0.247], ["H", 0.6667, 0.6667, 0.247], ["H", 0.6667, 0.1667, 0.247], ["H", 0.8333, 0.5, 0.247], ["H", 0.0, 0.8333, 0.247], ["H", 1.0, 0.3333, 0.247], ["O", 0.8483, 0.6946, 0.9609], ["Ti", 0.7492, 0.9466, 0.701], ["Ti", 0.2463, 0.1637, 0.7761], ["O", 0.1017, 0.4347, 0.9704], ["Ti", 0.274, 0.4607, 0.7773], ["O", 0.9663, 0.4592, 0.6149], ["Ba", 0.9892, 0.2228, 0.9298], ["O", 0.6798, 0.1588, 0.754], ["O", 0.5366, 0.5262, 0.614], ["O", 0.4166, 0.8767, 0.7592], ["O", 0.9795, 0.845, 0.9099], ["O", 0.3597, 0.0649, 0.6675], ["O", 0.8772, 0.9948, 0.7916], ["Ba", 0.0941, 0.2139, 0.7166], ["Ti", 0.0657, 0.4578, 0.8704], ["O", 0.4641, 0.751, 0.8675], ["O", 0.3443, 0.1446, 0.6142], ["O", 0.3482, 0.57, 0.8067], ["Ba", 0.7225, 0.7872, 0.8869], ["O", 0.3485, 0.5923, 0.7491], ["O", 0.1421, 0.2674, 0.7769], ["Ti", 0.461, 0.2062, 0.6954], ["O", 0.7635, 0.5559, 0.8711], ["Ba", 0.5977, 0.1008, 0.9307], ["O", 0.4514, 0.0473, 0.7164], ["O", 0.1386, 0.041, 0.7535], ["O", 0.5274, 0.526, 0.724], ["O", 0.2284, 0.7757, 0.815], ["O", 0.5789, 0.338, 0.6703], ["Ti", 0.4986, 0.667, 0.9496], ["O", 0.6015, 0.7821, 0.7869], ["O", 0.3676, 0.9817, 0.8549], ["Ba", 0.851, 0.7982, 0.7536], ["O", 0.7448, 0.891, 0.6677], ["O", 0.1622, 0.7926, 0.69], ["O", 0.471, 0.6054, 0.6703], ["O", 0.4269, 0.1976, 0.7598], ["Ti", 0.7382, 0.8961, 0.8129], ["O", 0.1159, 0.5012, 0.7857], ["Ba", 0.565, 0.5239, 0.8191], ["O", 0.4876, 0.6275, 0.9138], ["O", 0.0002, 0.9914, 0.6129], ["Ba", 0.3403, 0.3462, 0.6505], ["O", 0.0138, 0.5156, 0.8381], ["O", 0.4431, 0.4655, 0.87], ["O", 0.9728, 0.2659, 0.8657], ["O", 0.2417, 0.062, 0.8079], ["O", 0.6809, 0.5207, 0.7714], ["O", 0.0476, 0.1558, 0.6616], ["Ti", 0.7491, 0.4951, 0.6957], ["O", 0.6735, 0.3721, 0.6123], ["Ti", 0.694, 0.5289, 0.6287], ["Ti", 0.7846, 0.1422, 0.8661], ["Ti", 0.992, 0.8519, 0.946], ["O", 0.8556, 0.409, 0.6924], ["Ti", 0.3396, 0.9753, 0.8175], ["O", 0.184, 0.6938, 0.8781], ["O", 0.6493, 0.3561, 0.9176], ["O", 0.8033, 0.1777, 0.9633], ["O", 0.8399, 0.1315, 0.6127], ["O", 0.4763, 0.5014, 0.9639], ["O", 0.5145, 0.0215, 0.6127], ["O", 0.6992, 0.2458, 0.8697], ["Ba", 0.7541, 0.2505, 0.646], ["O", 0.3894, 0.8621, 0.6551], ["O", 0.4913, 0.0582, 0.7977], ["O", 0.7644, 0.0492, 0.8973], ["Ti", 0.0053, 0.146, 0.6268], ["Ba", 0.9764, 0.8596, 0.6651], ["Ti", 0.3559, 0.9963, 0.6309], ["Ba", 0.1575, 0.5999, 0.6477], ["Ti", 0.3615, 0.8389, 0.8764], ["O", 0.8277, 0.6755, 0.611], ["O", 0.4001, 0.3927, 0.7756], ["Ba", 0.0051, 0.7481, 0.8529], ["O", 0.1461, 0.8467, 0.9615], ["O", 0.1992, 0.4603, 0.9006], ["Ba", 0.8954, 0.242, 0.7902], ["O", 0.3379, 0.2518, 0.7032], ["O", 0.7766, 0.5947, 0.6628], ["Ti", 0.3469, 0.889, 0.6898], ["O", 0.3267, 0.6375, 0.6123], ["O", 0.391, 0.8833, 0.9111], ["O", 0.3609, 0.693, 0.9632], ["O", 0.0072, 0.016, 0.9603], ["Ti", 0.7815, 0.2665, 0.7217], ["O", 0.6554, 0.8192, 0.9613], ["O", 0.3804, 0.7544, 0.7061], ["Ti", 0.4979, 0.7733, 0.7561], ["Ti", 0.1888, 0.5928, 0.8175], ["Ti", 0.5447, 0.4153, 0.749], ["Ba", 0.434, 0.3598, 0.918], ["Ti", 0.7633, 0.4149, 0.8886], ["O", 0.9059, 0.9568, 0.7118], ["Ti", 0.4074, 0.5935, 0.7034], ["O", 0.1539, 0.3009, 0.612], ["O", 0.4952, 0.1689, 0.9758], ["O", 0.2283, 0.5096, 0.8496], ["Ti", 0.3606, 0.5603, 0.8784], ["O", 0.6304, 0.8263, 0.7295], ["O", 0.7681, 0.1268, 0.6996], ["Ba", 0.156, 0.6519, 0.9312], ["O", 0.2264, 0.4696, 0.6978], ["O", 0.6341, 0.3378, 0.7224], ["O", 0.9409, 0.3329, 0.7389], ["O", 0.8616, 0.6335, 0.717], ["Ba", 0.5597, 0.7948, 0.6321], ["O", 0.1979, 0.8501, 0.6153], ["O", 0.7334, 0.0319, 0.8357], ["Ba", 0.1069, 0.6017, 0.7275], ["O", 0.944, 0.4617, 0.8987], ["O", 0.773, 0.781, 0.8337], ["Ti", 0.4937, 0.073, 0.7565]]}, "definitions": "The barrier for holes is the channel's valence edge less the insulator's, and that for electrons is the insulator's conduction edge less the channel's. By our own rule, the glass's valence edge passes over one filled level for every 20 anions, which in oxides usually puts it 0.2 to 0.7 eV under the highest, and with nitrogen can put it further. Its conduction edge passes over up to as many empty levels that are spread over fewer than ten atoms.", "run_times": ["r²SCAN and HSE06 on the channel's crystal (4 atoms): 11 s on 16 vCPUs (Intel Xeon).", "melt, quench and vibrations of the glass with PET-MAD, 6 runs (99 atoms): 2,505 to 2,643 s each on 4 vCPUs (AMD EPYC).", "r²SCAN relaxation of the glass in the DFT code, 6 runs (99 atoms): 275 to 1,051 s each on 16 vCPUs (Intel Xeon).", "levels of the glass in the DFT code, once with HSE06 and twice with dielectric-dependent PBE0, 6 runs (99 atoms): 404 to 877 s each on 16 vCPUs (Intel Xeon).", "melt and quench of the insulator on the channel with PET-MAD, 10 runs (281 atoms): 1,150 to 4,694 s each on 16 vCPUs (AMD EPYC).", "r²SCAN relaxation of the stack in the DFT code, 10 runs (371 atoms): 563 to 2,045 s each on 16 vCPUs (Intel Xeon)."]}